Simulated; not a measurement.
{"series": "Ions by the loss of X from BiX3, in the gas", "what_changes": "the ligand X", "about": "These values are gathered from the members' own records, and the series may have further members that aren't given here. A pair of members is compared in the methods that have both. The methods disagree on it if two put it in opposite orders, each by more than any stated margin, and it's otherwise too close to tell if one is within that margin. Signs are counted likewise. A percentage is null where the mean size is within the margin. Agreement between methods doesn't show that they're right.", "quantities": [{"quantity": "the threshold at 0 K of dissociative attachment, with the electron on what is lost, in eV", "methods_and_checks": ["A threshold is the least energy that an electron has to bring for the parts at rest, with no barrier or resonance calculated, and a negative one means that the step gives out energy. Single points in PySCF, in a triple-zeta basis with diffuse functions (quadruple zeta for CCSD(T)), on ωB97X-D3(BJ) structures, with a shared spin–orbit shift and, unless the value is vertical, zero-point energy. A member may never have been made. Each ion has the lowest form that any start reached. Other isomers weren't searched for, and may lie lower. Thresholds of attachment aren't checked against measurements."], "members": [{"member": "e⁻ + BiH3 → BiH2 + H⁻ (X = H)", "ωB97M-V": 1.71, "PBE0-D3(BJ)": 1.84, "r²SCAN-D4": 1.75, "B2GP-PLYP-D3(BJ)": 1.87, "CCSD(T)": 1.72}, {"member": "e⁻ + BiMe3 → BiMe2 + CH3⁻ (X = Me)", "ωB97M-V": 2.12, "PBE0-D3(BJ)": 2.22, "r²SCAN-D4": 2.11, "B2GP-PLYP-D3(BJ)": 2.16, "CCSD(T)": 2.09}, {"member": "e⁻ + Bi(vinyl)3 → Bi(vinyl)2 + C2H3⁻ (X = vinyl, vinyl)", "ωB97M-V": 1.7, "PBE0-D3(BJ)": 1.8, "r²SCAN-D4": 1.66, "B2GP-PLYP-D3(BJ)": 1.83, "CCSD(T)": 1.74}, {"member": "e⁻ + BiPh3 → BiPh2 + Ph⁻ (X = Ph)", "ωB97M-V": 1.56, "PBE0-D3(BJ)": 1.7, "r²SCAN-D4": 1.56, "B2GP-PLYP-D3(BJ)": 1.75}, {"member": "e⁻ + Bi(SiH3)3 → Bi(SiH3)2 + SiH3⁻ (X = SiH3, silyl)", "ωB97M-V": 0.87, "PBE0-D3(BJ)": 0.98, "r²SCAN-D4": 0.85, "B2GP-PLYP-D3(BJ)": 1.07, "CCSD(T)": 0.83}, {"member": "e⁻ + BiF3 → BiF2 + F⁻ (X = F)", "ωB97M-V": 1.04, "PBE0-D3(BJ)": 1.08, "r²SCAN-D4": 1.17, "B2GP-PLYP-D3(BJ)": 1.03, "CCSD(T)": 1.12}, {"member": "e⁻ + BiCl3 → BiCl2 + Cl⁻ (X = Cl)", "ωB97M-V": -0.54, "PBE0-D3(BJ)": -0.43, "r²SCAN-D4": -0.44, "B2GP-PLYP-D3(BJ)": -0.46, "CCSD(T)": -0.48}, {"member": "e⁻ + BiBr3 → BiBr2 + Br⁻ (X = Br)", "ωB97M-V": -0.8, "PBE0-D3(BJ)": -0.67, "r²SCAN-D4": -0.7, "B2GP-PLYP-D3(BJ)": -0.68, "CCSD(T)": -0.78}, {"member": "e⁻ + BiI3 → BiI2 + I⁻ (X = I)", "ωB97M-V": -1.14, "PBE0-D3(BJ)": -0.99, "r²SCAN-D4": -1.08, "B2GP-PLYP-D3(BJ)": -0.94, "CCSD(T)": -1.12}, {"member": "e⁻ + Bi(NH2)3 → Bi(NH2)2 + NH2⁻ (X = NH2, amido)", "ωB97M-V": 1.82, "PBE0-D3(BJ)": 1.89, "r²SCAN-D4": 1.82, "B2GP-PLYP-D3(BJ)": 1.82, "CCSD(T)": 1.78}, {"member": "e⁻ + Bi(NMe2)3 → Bi(NMe2)2 + NMe2⁻ (X = NMe2, dimethylamido)", "ωB97M-V": 1.46, "PBE0-D3(BJ)": 1.44, "r²SCAN-D4": 1.32, "B2GP-PLYP-D3(BJ)": 1.52, "CCSD(T)": 1.49}, {"member": "e⁻ + Bi(OH)3 → Bi(OH)2 + OH⁻ (X = OH, hydroxo)", "ωB97M-V": 1.65, "PBE0-D3(BJ)": 1.71, "r²SCAN-D4": 1.72, "B2GP-PLYP-D3(BJ)": 1.63, "CCSD(T)": 1.64}, {"member": "e⁻ + Bi(OMe)3 → Bi(OMe)2 + OCH3⁻ (X = OMe, methoxo)", "ωB97M-V": 1.26, "PBE0-D3(BJ)": 1.24, "r²SCAN-D4": 1.22, "B2GP-PLYP-D3(BJ)": 1.3, "CCSD(T)": 1.32}, {"member": "e⁻ + Bi(OtBu)3 → Bi(OtBu)2 + OtBu⁻ (X = OtBu, tert-butoxo)", "ωB97M-V": 1.06, "PBE0-D3(BJ)": 1.04, "r²SCAN-D4": 0.99, "B2GP-PLYP-D3(BJ)": 1.11}, {"member": "e⁻ + Bi(SH)3 → Bi(SH)2 + SH⁻ (X = SH, sulfanyl)", "ωB97M-V": 0.01, "PBE0-D3(BJ)": 0.14, "r²SCAN-D4": 0.07, "B2GP-PLYP-D3(BJ)": 0.13, "CCSD(T)": 0.02}], "agreement": {"margin": 0.05, "all methods": {"on_each_member's_sign": {"agree": 14, "disagree": 0, "too_close_to_tell": 1}, "on_each_pair's_order": {"agree": 95, "disagree": 3, "too_close_to_tell": 7}}, "PBE0-D3(BJ) against ωB97M-V": {"on_each_member's_sign": {"agree": 14, "disagree": 0, "too_close_to_tell": 1}, "on_each_pair's_order": {"agree": 100, "disagree": 0, "too_close_to_tell": 5}, "mean_difference": 0.0807, "mean_absolute_difference_as_percent_of_the_mean_size": 7.1, "mean_absolute_difference_in_changes_between_members_as_percent_of_their_mean_size": 5.9}, "r²SCAN-D4 against ωB97M-V": {"on_each_member's_sign": {"agree": 14, "disagree": 0, "too_close_to_tell": 1}, "on_each_pair's_order": {"agree": 100, "disagree": 0, "too_close_to_tell": 5}, "mean_difference": 0.016, "mean_absolute_difference_as_percent_of_the_mean_size": 4.7, "mean_absolute_difference_in_changes_between_members_as_percent_of_their_mean_size": 7.4}, "B2GP-PLYP-D3(BJ) against ωB97M-V": {"on_each_member's_sign": {"agree": 14, "disagree": 0, "too_close_to_tell": 1}, "on_each_pair's_order": {"agree": 97, "disagree": 1, "too_close_to_tell": 7}, "mean_difference": 0.0907, "mean_absolute_difference_as_percent_of_the_mean_size": 7.6, "mean_absolute_difference_in_changes_between_members_as_percent_of_their_mean_size": 7.8}, "CCSD(T) against ωB97M-V": {"on_each_member's_sign": {"agree": 12, "disagree": 0, "too_close_to_tell": 1}, "on_each_pair's_order": {"agree": 75, "disagree": 0, "too_close_to_tell": 3}, "mean_difference": 0.0162, "mean_absolute_difference_as_percent_of_the_mean_size": 2.8, "mean_absolute_difference_in_changes_between_members_as_percent_of_their_mean_size": 3.7}}}, {"quantity": "the threshold at 0 K of dissociative ionisation, in eV", "methods_and_checks": ["A threshold is the least energy that an electron has to bring for the parts at rest, with no barrier or resonance calculated, and a negative one means that the step gives out energy. Single points in PySCF, in a triple-zeta basis with diffuse functions (quadruple zeta for CCSD(T)), on ωB97X-D3(BJ) structures, with a shared spin–orbit shift and, unless the value is vertical, zero-point energy. A member may never have been made. Each ion has the lowest form that any start reached. Other isomers weren't searched for, and may lie lower. The check that follows covers only the members that are marked as within it. On 16 measured thresholds of dissociative ionisation (of halomethanes, three hydrides and three carbonyls), ωB97M-V is off by a mean of 0.25 eV (2.1%), which passes the limit of 3% that was set beforehand, as do its trends."], "members": [{"member": "e⁻ + BiH3 → BiH2⁺ + H + 2 e⁻ (X = H)", "ωB97M-V": 10.64, "PBE0-D3(BJ)": 10.67, "r²SCAN-D4": 10.8, "B2GP-PLYP-D3(BJ)": 10.53, "CCSD(T)": 10.57}, {"member": "e⁻ + BiMe3 → BiMe2⁺ + CH3 + 2 e⁻ (X = Me)", "ωB97M-V": 9.31, "PBE0-D3(BJ)": 9.31, "r²SCAN-D4": 9.23, "B2GP-PLYP-D3(BJ)": 9.25, "CCSD(T)": 9.28}, {"member": "e⁻ + Bi(vinyl)3 → Bi(vinyl)2⁺ + C2H3 + 2 e⁻ (X = vinyl, vinyl)", "ωB97M-V": 9.39, "PBE0-D3(BJ)": 9.3, "r²SCAN-D4": 9.18, "B2GP-PLYP-D3(BJ)": 9.32, "CCSD(T)": 9.41}, {"member": "e⁻ + BiPh3 → BiPh2⁺ + Ph + 2 e⁻ (X = Ph)", "ωB97M-V": 9.43, "PBE0-D3(BJ)": 9.25, "r²SCAN-D4": 9.09, "B2GP-PLYP-D3(BJ)": 9.39}, {"member": "e⁻ + Bi(SiH3)3 → Bi(SiH3)2⁺ + SiH3 + 2 e⁻ (X = SiH3, silyl)", "ωB97M-V": 9.77, "PBE0-D3(BJ)": 9.79, "r²SCAN-D4": 9.73, "B2GP-PLYP-D3(BJ)": 9.75, "CCSD(T)": 9.65}, {"member": "e⁻ + BiF3 → BiF2⁺ + F + 2 e⁻ (X = F)", "ωB97M-V": 13.1, "PBE0-D3(BJ)": 13.04, "r²SCAN-D4": 13.19, "B2GP-PLYP-D3(BJ)": 13.06, "CCSD(T)": 13.08}, {"member": "e⁻ + BiCl3 → BiCl2⁺ + Cl + 2 e⁻ (X = Cl)", "ωB97M-V": 11.43, "PBE0-D3(BJ)": 11.44, "r²SCAN-D4": 11.48, "B2GP-PLYP-D3(BJ)": 11.36, "CCSD(T)": 11.35}, {"member": "e⁻ + BiBr3 → BiBr2⁺ + Br + 2 e⁻ (X = Br)", "ωB97M-V": 10.58, "PBE0-D3(BJ)": 10.66, "r²SCAN-D4": 10.7, "B2GP-PLYP-D3(BJ)": 10.6, "CCSD(T)": 10.54}, {"member": "e⁻ + BiI3 → BiI2⁺ + I + 2 e⁻ (X = I)", "ωB97M-V": 9.62, "PBE0-D3(BJ)": 9.68, "r²SCAN-D4": 9.62, "B2GP-PLYP-D3(BJ)": 9.63, "CCSD(T)": 9.5}, {"member": "e⁻ + Bi(NH2)3 → Bi(NH2)2⁺ + NH2 + 2 e⁻ (X = NH2, amido)", "ωB97M-V": 9.08, "PBE0-D3(BJ)": 9.0, "r²SCAN-D4": 8.92, "B2GP-PLYP-D3(BJ)": 8.98, "CCSD(T)": 9.06}, {"member": "e⁻ + Bi(NMe2)3 → Bi(NMe2)2⁺ + NMe2 + 2 e⁻ (X = NMe2, dimethylamido)", "ωB97M-V": 8.14, "PBE0-D3(BJ)": 7.94, "r²SCAN-D4": 7.78, "B2GP-PLYP-D3(BJ)": 7.97, "CCSD(T)": 8.06}, {"member": "e⁻ + Bi(OH)3 → Bi(OH)2⁺ + OH + 2 e⁻ (X = OH, hydroxo)", "ωB97M-V": 10.88, "PBE0-D3(BJ)": 10.8, "r²SCAN-D4": 10.84, "B2GP-PLYP-D3(BJ)": 10.82, "CCSD(T)": 10.88}, {"member": "e⁻ + Bi(OMe)3 → Bi(OMe)2⁺ + OCH3 + 2 e⁻ (X = OMe, methoxo)", "ωB97M-V": 9.91, "PBE0-D3(BJ)": 9.75, "r²SCAN-D4": 9.7, "B2GP-PLYP-D3(BJ)": 9.83, "CCSD(T)": 9.94}, {"member": "e⁻ + Bi(SH)3 → Bi(SH)2⁺ + SH + 2 e⁻ (X = SH, sulfanyl)", "ωB97M-V": 9.63, "PBE0-D3(BJ)": 9.61, "r²SCAN-D4": 9.55, "B2GP-PLYP-D3(BJ)": 9.54, "CCSD(T)": 9.55}], "agreement": {"margin": 0.05, "all methods": {"on_each_member's_sign": {"agree": 14, "disagree": 0}, "on_each_pair's_order": {"agree": 84, "disagree": 3, "too_close_to_tell": 4}}, "PBE0-D3(BJ) against ωB97M-V": {"on_each_member's_sign": {"agree": 14, "disagree": 0}, "on_each_pair's_order": {"agree": 85, "disagree": 1, "too_close_to_tell": 5}, "mean_difference": -0.0479, "mean_absolute_difference_as_percent_of_the_mean_size": 0.8, "mean_absolute_difference_in_changes_between_members_as_percent_of_their_mean_size": 7.9}, "r²SCAN-D4 against ωB97M-V": {"on_each_member's_sign": {"agree": 14, "disagree": 0}, "on_each_pair's_order": {"agree": 85, "disagree": 1, "too_close_to_tell": 5}, "mean_difference": -0.0786, "mean_absolute_difference_as_percent_of_the_mean_size": 1.4, "mean_absolute_difference_in_changes_between_members_as_percent_of_their_mean_size": 14.4}, "B2GP-PLYP-D3(BJ) against ωB97M-V": {"on_each_member's_sign": {"agree": 14, "disagree": 0}, "on_each_pair's_order": {"agree": 88, "disagree": 1, "too_close_to_tell": 2}, "mean_difference": -0.0629, "mean_absolute_difference_as_percent_of_the_mean_size": 0.7, "mean_absolute_difference_in_changes_between_members_as_percent_of_their_mean_size": 4.3}, "CCSD(T) against ωB97M-V": {"on_each_member's_sign": {"agree": 13, "disagree": 0}, "on_each_pair's_order": {"agree": 76, "disagree": 0, "too_close_to_tell": 2}, "mean_difference": -0.0469, "mean_absolute_difference_as_percent_of_the_mean_size": 0.5, "mean_absolute_difference_in_changes_between_members_as_percent_of_their_mean_size": 4.2}}}, {"quantity": "the threshold at 0 K of dissociative attachment, with the electron on what remains, in eV", "methods_and_checks": ["A threshold is the least energy that an electron has to bring for the parts at rest, with no barrier or resonance calculated, and a negative one means that the step gives out energy. Single points in PySCF, in a triple-zeta basis with diffuse functions (quadruple zeta for CCSD(T)), on ωB97X-D3(BJ) structures, with a shared spin–orbit shift and, unless the value is vertical, zero-point energy. A member may never have been made. Each ion has the lowest form that any start reached. Other isomers weren't searched for, and may lie lower. Thresholds of attachment aren't checked against measurements."], "members": [{"member": "e⁻ + BiH3 → BiH2⁻ + H (X = H)", "ωB97M-V": 1.18, "PBE0-D3(BJ)": 1.16, "r²SCAN-D4": 1.21, "B2GP-PLYP-D3(BJ)": 1.17, "CCSD(T)": 1.17}, {"member": "e⁻ + BiMe3 → BiMe2⁻ + CH3 (X = Me)", "ωB97M-V": 1.28, "PBE0-D3(BJ)": 1.3, "r²SCAN-D4": 1.17, "B2GP-PLYP-D3(BJ)": 1.26, "CCSD(T)": 1.21}, {"member": "e⁻ + Bi(vinyl)3 → Bi(vinyl)2⁻ + C2H3 (X = vinyl, vinyl)", "ωB97M-V": 1.16, "PBE0-D3(BJ)": 1.08, "r²SCAN-D4": 0.88, "B2GP-PLYP-D3(BJ)": 1.18, "CCSD(T)": 1.12}, {"member": "e⁻ + BiPh3 → BiPh2⁻ + Ph (X = Ph)", "ωB97M-V": 1.21, "PBE0-D3(BJ)": 1.16, "r²SCAN-D4": 0.94, "B2GP-PLYP-D3(BJ)": 1.33}, {"member": "e⁻ + Bi(SiH3)3 → Bi(SiH3)2⁻ + SiH3 (X = SiH3, silyl)", "ωB97M-V": 0.41, "PBE0-D3(BJ)": 0.41, "r²SCAN-D4": 0.25, "B2GP-PLYP-D3(BJ)": 0.46, "CCSD(T)": 0.28}, {"member": "e⁻ + BiF3 → BiF2⁻ + F (X = F)", "note": "The methods disagree on the spin of BiF2⁻: the singlet is lower in ωB97M-V, by up to 0.04 eV. The relaxed BiF2⁻ is taken as the triplet in every method.", "ωB97M-V": 2.61, "PBE0-D3(BJ)": 2.52, "r²SCAN-D4": 2.69, "B2GP-PLYP-D3(BJ)": 2.62, "CCSD(T)": 2.72}, {"member": "e⁻ + BiCl3 → BiCl2⁻ + Cl (X = Cl)", "ωB97M-V": 0.66, "PBE0-D3(BJ)": 0.73, "r²SCAN-D4": 0.73, "B2GP-PLYP-D3(BJ)": 0.66, "CCSD(T)": 0.63}, {"member": "e⁻ + BiBr3 → BiBr2⁻ + Br (X = Br)", "ωB97M-V": -0.06, "PBE0-D3(BJ)": 0.13, "r²SCAN-D4": 0.12, "B2GP-PLYP-D3(BJ)": 0.1, "CCSD(T)": -0.04}, {"member": "e⁻ + BiI3 → BiI2⁻ + I (X = I)", "ωB97M-V": -0.8, "PBE0-D3(BJ)": -0.57, "r²SCAN-D4": -0.69, "B2GP-PLYP-D3(BJ)": -0.53, "CCSD(T)": -0.77}, {"member": "e⁻ + Bi(NH2)3 → Bi(NH2)2⁻ + NH2 (X = NH2, amido)", "ωB97M-V": 1.34, "PBE0-D3(BJ)": 1.37, "r²SCAN-D4": 1.34, "B2GP-PLYP-D3(BJ)": 1.38, "CCSD(T)": 1.34}, {"member": "e⁻ + Bi(NMe2)3 → Bi(NMe2)2⁻ + NMe2 (X = NMe2, dimethylamido)", "ωB97M-V": 0.58, "PBE0-D3(BJ)": 0.6, "r²SCAN-D4": 0.53, "B2GP-PLYP-D3(BJ)": 0.73, "CCSD(T)": 0.65}, {"member": "e⁻ + Bi(OH)3 → Bi(OH)2⁻ + OH (X = OH, hydroxo)", "ωB97M-V": 1.99, "PBE0-D3(BJ)": 2.0, "r²SCAN-D4": 2.09, "B2GP-PLYP-D3(BJ)": 2.07, "CCSD(T)": 2.05}, {"member": "e⁻ + Bi(OMe)3 → Bi(OMe)2⁻ + OCH3 (X = OMe, methoxo)", "ωB97M-V": 1.17, "PBE0-D3(BJ)": 1.14, "r²SCAN-D4": 1.19, "B2GP-PLYP-D3(BJ)": 1.34, "CCSD(T)": 1.33}, {"member": "e⁻ + Bi(SH)3 → Bi(SH)2⁻ + SH (X = SH, sulfanyl)", "ωB97M-V": 0.26, "PBE0-D3(BJ)": 0.4, "r²SCAN-D4": 0.4, "B2GP-PLYP-D3(BJ)": 0.35, "CCSD(T)": 0.25}], "agreement": {"margin": 0.05, "all methods": {"on_each_member's_sign": {"agree": 13, "disagree": 1}, "on_each_pair's_order": {"agree": 78, "disagree": 5, "too_close_to_tell": 8}}, "PBE0-D3(BJ) against ωB97M-V": {"on_each_member's_sign": {"agree": 13, "disagree": 1}, "on_each_pair's_order": {"agree": 84, "disagree": 0, "too_close_to_tell": 7}, "mean_difference": 0.0314, "mean_absolute_difference_as_percent_of_the_mean_size": 6.7, "mean_absolute_difference_in_changes_between_members_as_percent_of_their_mean_size": 11.3}, "r²SCAN-D4 against ωB97M-V": {"on_each_member's_sign": {"agree": 13, "disagree": 1}, "on_each_pair's_order": {"agree": 82, "disagree": 1, "too_close_to_tell": 8}, "mean_difference": -0.01, "mean_absolute_difference_as_percent_of_the_mean_size": 10.9, "mean_absolute_difference_in_changes_between_members_as_percent_of_their_mean_size": 17.5}, "B2GP-PLYP-D3(BJ) against ωB97M-V": {"on_each_member's_sign": {"agree": 13, "disagree": 1}, "on_each_pair's_order": {"agree": 80, "disagree": 3, "too_close_to_tell": 8}, "mean_difference": 0.0807, "mean_absolute_difference_as_percent_of_the_mean_size": 8.1, "mean_absolute_difference_in_changes_between_members_as_percent_of_their_mean_size": 10.1}, "CCSD(T) against ωB97M-V": {"on_each_member's_sign": {"agree": 12, "disagree": 0, "too_close_to_tell": 1}, "on_each_pair's_order": {"agree": 70, "disagree": 1, "too_close_to_tell": 7}, "mean_difference": 0.0123, "mean_absolute_difference_as_percent_of_the_mean_size": 5.5, "mean_absolute_difference_in_changes_between_members_as_percent_of_their_mean_size": 8.8}}}]}